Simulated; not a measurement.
{"formula": "CdS", "space_group": "F-43m", "property": "sound speeds, the Debye temperature, and rough estimates of the thermal conductivity", "method": {"name": "Christoffel's equation for sound, starting from the crystal as relaxed in rVV10", "program": "VASP 6.6.1", "run_in": "rVV10", "by_quantity": ["Debye temperature, longitudinal speed of sound, transverse speed of sound: rVV10, from the elastic constants"], "in_general": "The elastic constants, from strained cells in the ground state's own method, give the speeds and the Debye temperature. Cahill's model gives the conductivity of a glass, and Slack's formula a rough one for the crystal, with no scattering calculated and the anharmonicity guessed from Poisson's ratio. In our test on 51 measured crystals, with r²SCAN's elastic constants, Slack's was typically off by a factor of 2.6, either way. The ground state's own program gives the stresses. Our own scripts fit the elastic constants to them, and apply the published formulas."}, "values": {"longitudinal_sound_speed_of_a_polycrystal_in_km/s": 4.06, "shear_sound_speed_of_a_polycrystal_in_km/s": 1.82, "Debye_mean_of_the_sound_speeds_in_km/s": 2.02, "highest_sound_speed_in_any_direction_in_km/s": 4.32, "lowest_sound_speed_in_any_direction_in_km/s": 1.34, "acoustic_impedance_of_a_polycrystal_in_MRayl": 18.6, "Debye_temperature_from_the_elastic_constants_in_K": 203, "least_lattice_thermal_conductivity_at_300_K_by_Cahill's_model_in_W/(m_K)": 0.46, "lattice_thermal_conductivity_at_300_K_by_Slack's_formula_in_W/(m_K)": 2.0}, "structure": {"cell": {"a": 5.935}, "sites": [["Cd", "4a", 0, 0, 0], ["S", "4c", 0.25, 0.25, 0.25]], "relaxed_in": "rVV10", "starting_structure": "a measured one from the Crystallography Open Database"}, "notes_on_the_results": {"notes": ["Sound, from the elastic constants by VASP's rVV10: in a polycrystal 4.06 km/s lengthwise and 1.82 in shear, from a bulk modulus of 55.4 GPa, a shear modulus of 15.2 GPa and a density of 4.59 g/cm³. Its acoustic impedance is 18.6 MRayl.", "The three waves' speeds in km/s are 3.80, 2.23 and 2.23 along a. Over all directions they range from 1.34 to 4.32.", "Debye temperature: 203 K, from a mean speed of 2.02 km/s, which is over the single crystal's directions and weights the slowest waves most.", "Cahill's model gives 0.46 W/(m K) at 300 K for the conductivity that its lattice would have as a glass, which is roughly the least that it could have.", "Slack's formula gives 2 W/(m K) at 300 K, for 2 atoms in the primitive cell and a Grüneisen parameter of 2.35, which is only guessed from Poisson's ratio, 0.37. No scattering of phonons was calculated."]}, "run_times": {"this_calculation": ["The learned potential PET-OMat, finite-difference Hessian to precondition DFT's relaxation, 2 runs (2 atoms): 9 to 10 s each on 4 vCPUs (AMD EPYC).", "VASP, rVV10 relaxation in a fixed cell for the elastic constants, 2 runs (2 atoms, 1,024 k-points): 36 s (2 steps) and 67 s (3 steps) on 16 vCPUs (AMD EPYC).", "Together these used 29 vCPU-minutes."]}}